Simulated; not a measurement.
{"material": "amorphous Ag₁₁Se₆₀S₂₉", "family": "selector and phase-change alloys", "design": {"base": "Se", "second": "S", "second_percent": 29, "third": "Ag", "third_percent": 11, "fourth": null, "fourth_percent": 0}, "nominal_atomic_percent": {"Ag": 11.0, "S": 29.0, "Se": 60.0}, "method": "One cell of this glass, which learned potentials quenched from the melt and DFT then relaxed. One cell's values scatter about the glass's. The melts were cooled under a load, which was chosen to bring six trial glasses near their measured densities. So fast a quench leaves more disorder than a real glass has, and the composition may really crystallise or unmix. VASP then calculated the cells in r²SCAN+rVV10 at one k-point, without spin. A learned potential proposes how the ions follow a strain or a field, and directions in which it slides are pinned. That can leave one cell's modulus a fifth too high. The moduli are Voigt's averages, an upper bound. Neighbours are counted within 0.4 Å of the sum of their covalent radii but not across four-membered rings, and their means are over the atoms. The mean bond length averages each kind of bond's median. The formation energy is from the elements' crystals and molecules, with no correction. The electrons' responses are plain r²SCAN's. The spectrum is of independent electrons on a finer mesh, with the empty bands raised by HSE06's shift. Tauc's line is fitted where α is 100,000 to 400,000 per cm. The index is at 1550 nm, from that spectrum alone. The index leaves out the defects' absorption, below the Tauc gap or under 0.25 eV in r²SCAN. A nearly gapless cell's index can be a fifth from the others'.", "check_against_measurements": {"summary": "Against measurements on chalcogenide films and glasses, this method's mean error, and its root-mean-square error in a change, were: density 3% low and 4% (32 cases, and 1 with no value); Young's modulus 14% low and 20% (32 cases); index 7% high and 11% (18 cases); dielectric constant κ 4% high and 24% (8 cases, and 2 with no value); Tauc gap 22% low and 29% (27 cases). Over amorphous materials of all sorts, they were 1% high and 2% for 50 bond lengths, and 1% high and 13% for 53 coordination numbers. Between like materials the Tauc gap did no better than predicting no change. There were too few cases to judge dielectric constant κ. No formation energy or thermal conductivity was compared.", "properties": {"density": {"bar": "met", "least_change_taken_as_resolved": "10%"}, "Young's modulus": {"bar": "missed, with an error in a change of 20%, against a bar of 13% and 44% for predicting no change", "least_change_taken_as_resolved": "22%"}, "refractive index": {"bar": "missed, with an error in a change of 11%, against a bar of 3.5% and 22% for predicting no change", "least_change_taken_as_resolved": "13%"}, "mean bond length": {"bar": "missed, with an error in a change of 2.7% among films, against a bar of 2% and 22% for predicting no change", "least_change_taken_as_resolved": "4%"}, "mean coordination number": {"bar": "missed, with an error in a change of 13% (15% among films), against a bar of 10% and 69% for predicting no change", "least_change_taken_as_resolved": "17%"}}, "failed": {"Tauc gap, between like materials": "an error in a change of 29%, against a bar of 9% and 24% for predicting no change"}}, "atoms_in_the_cell": {"Ag": 10, "S": 28, "Se": 58}, "density_g_per_cm3": 4.237, "youngs_modulus_gpa": 16.019, "mean_coordination": 2.458, "mean_bond_length_angstrom": 2.402, "formation_energy_ev_per_atom": 0.095, "refractive_index": 3.364, "tauc_gap_ev": 0.909, "bulk_modulus_gpa": 16.465, "shear_modulus_gpa": 5.987, "hse06_gap_between_levels_at_gamma_ev": 0.454, "failures": ["It gave no response to a field. Its gap in r²SCAN is under 0.25 eV, which is too narrow for a finite field."], "structure_from_the_learned_potential": {"cubic_cell_side_angstrom": 13.55, "positions_angstrom": {"Ag": [[7.532, 2.283, 10.348], [3.79, 2.207, 11.059], [13.204, 8.285, 1.914], [7.249, 12.335, 8.708], [0.088, 10.711, 7.212], [2.575, 0.192, 7.438], [2.478, 10.931, 5.585], [4.99, 5.108, 11.554], [0.125, 7.499, 5.421], [10.5, 4.528, 5.461]], "S": [[5.994, 4.346, 9.301], [3.853, 7.762, 6.044], [2.116, 3.771, 10.373], [7.69, 3.089, 2.531], [10.644, 1.466, 3.847], [1.404, 10.016, 11.623], [1.782, 0.22, 2.465], [8.061, 6.378, 3.166], [1.631, 3.742, 0.365], [8.918, 10.513, 6.287], [0.981, 0.686, 12.244], [1.313, 7.429, 0.376], [12.143, 10.443, 4.746], [11.861, 8.582, 3.945], [12.127, 8.422, 10.548], [13.406, 8.382, 7.792], [13.382, 4.668, 3.203], [9.417, 12.203, 10.174], [12.976, 5.119, 5.136], [10.096, 3.369, 7.629], [10.192, 9.804, 7.68], [3.041, 8.329, 0.787], [12.705, 0.623, 7.777], [4.372, 7.327, 10.595], [0.317, 13.036, 6.493], [0.304, 1.225, 3.347], [13.138, 1.976, 11.545], [5.482, 8.739, 11.379]], "Se": [[1.682, 7.819, 8.937], [10.302, 11.57, 4.711], [7.354, 10.141, 2.86], [5.4, 5.177, 4.717], [13.003, 2.636, 6.954], [7.25, 7.609, 13.461], [5.703, 6.02, 0.595], [12.104, 5.881, 1.922], [3.527, 3.35, 1.377], [5.238, 10.288, 1.859], [2.413, 8.421, 4.481], [1.994, 13.283, 10.508], [1.958, 11.647, 3.151], [4.256, 7.149, 2.235], [6.428, 3.055, 4.32], [5.528, 0.519, 9.982], [11.034, 11.56, 8.665], [4.832, 3.584, 7.682], [11.217, 8.617, 12.626], [9.959, 0.832, 10.151], [12.26, 5.126, 12.42], [9.695, 6.92, 6.332], [2.77, 6.426, 7.422], [5.416, 10.691, 5.377], [9.036, 12.781, 1.514], [8.141, 2.479, 7.545], [8.808, 4.529, 11.102], [1.785, 11.116, 13.422], [11.898, 0.491, 2.34], [3.113, 11.226, 8.146], [8.584, 0.257, 6.812], [4.693, 1.818, 13.511], [5.041, 1.123, 7.759], [9.95, 4.462, 13.035], [0.505, 11.499, 10.168], [11.145, 1.183, 12.163], [7.425, 8.966, 10.058], [7.628, 13.537, 4.64], [10.809, 6.879, 9.769], [2.041, 5.074, 12.154], [8.007, 5.976, 7.805], [5.048, 12.543, 1.177], [9.861, 3.447, 3.127], [3.099, 4.739, 4.228], [11.64, 10.879, 13.009], [8.307, 7.947, 4.695], [2.729, 2.641, 5.185], [9.014, 10.436, 1.21], [1.772, 2.947, 7.36], [6.482, 3.193, 12.691], [13.314, 10.91, 1.209], [5.387, 10.724, 7.766], [6.735, 7.923, 8.098], [5.369, 12.943, 4.788], [9.145, 7.024, 1.379], [6.212, 12.405, 12.686], [8.141, 0.139, 13.105], [12.149, 4.958, 10.121]]}}, "structure_relaxed_by_dft": {"cubic_cell_side_angstrom": 13.697, "positions_angstrom": {"Ag": [[7.604, 2.305, 10.462], [3.74, 2.231, 11.397], [13.282, 8.368, 1.965], [7.249, 12.504, 9.008], [0.24, 10.91, 7.289], [2.518, 0.266, 7.496], [2.558, 11.155, 5.454], [5.357, 5.19, 11.772], [0.25, 7.673, 5.303], [10.488, 4.616, 5.477]], "S": [[6.114, 4.577, 9.446], [3.921, 7.934, 6.017], [2.378, 4.012, 10.481], [7.826, 3.077, 2.636], [10.776, 1.537, 3.906], [1.297, 10.147, 11.727], [1.774, 0.291, 2.386], [8.154, 6.434, 3.295], [1.654, 3.691, 0.278], [9.126, 10.813, 6.302], [1.255, 0.735, 12.146], [1.155, 7.544, 0.325], [12.297, 10.523, 4.794], [11.924, 8.674, 3.953], [12.364, 8.308, 10.652], [13.621, 8.549, 7.688], [13.548, 4.845, 3.429], [9.56, 12.357, 10.323], [12.972, 5.3, 5.312], [10.084, 3.518, 7.676], [10.275, 9.97, 7.713], [2.891, 8.37, 0.847], [12.808, 0.573, 7.773], [4.431, 7.234, 10.748], [0.323, 13.196, 6.482], [0.379, 1.362, 3.311], [13.491, 1.942, 11.437], [5.447, 8.773, 11.391]], "Se": [[1.682, 7.832, 8.858], [10.546, 11.773, 4.704], [7.288, 10.275, 2.85], [5.485, 5.145, 4.838], [13.082, 2.619, 7.008], [7.188, 7.609, 0.054], [5.635, 5.969, 0.611], [12.331, 5.927, 2.014], [3.571, 3.411, 1.29], [5.243, 10.294, 1.742], [2.535, 8.539, 4.378], [2.117, 13.294, 10.417], [1.923, 11.858, 3.07], [3.996, 7.147, 2.325], [6.687, 3.112, 4.55], [5.565, 0.678, 10.061], [11.194, 11.556, 8.927], [4.676, 3.86, 8.097], [11.525, 8.424, 12.766], [10.118, 0.833, 10.332], [12.394, 4.999, 12.519], [9.779, 7.09, 6.361], [2.774, 6.529, 7.269], [5.613, 10.885, 5.518], [9.174, 12.805, 1.515], [8.179, 2.535, 7.785], [8.843, 4.582, 11.325], [1.7, 11.186, 13.581], [12.065, 0.624, 2.411], [3.134, 11.401, 7.999], [8.608, 0.254, 7.085], [4.882, 1.869, 0.019], [4.968, 1.365, 7.897], [10.066, 4.408, 13.214], [0.419, 11.665, 10.339], [11.53, 1.185, 12.199], [7.437, 9.043, 10.131], [7.805, 0.058, 4.87], [11.015, 6.847, 9.802], [1.948, 5.163, 12.328], [8.13, 6.134, 7.854], [4.944, 12.533, 1.097], [9.959, 3.505, 3.138], [3.244, 4.563, 4.331], [11.69, 10.723, 13.132], [8.364, 8.087, 4.768], [2.823, 2.566, 5.509], [9.046, 10.484, 1.254], [1.62, 3.078, 7.553], [6.74, 3.259, 12.804], [13.35, 10.975, 1.18], [5.432, 10.843, 7.894], [6.81, 8.087, 8.102], [5.533, 13.154, 4.967], [9.108, 6.983, 1.418], [6.303, 12.449, 12.856], [8.176, 0.065, 13.291], [12.231, 4.81, 10.23]]}}, "run_times": ["melt and quench on the learned potential PET-MAD-S 1.6 (with VASP's single points, to correct its pressure), 6 runs (96 to 104 atoms): 4,877 to 5,354 s each on 4 vCPUs (AMD EPYC).", "r²SCAN+rVV10 relaxation in VASP, 6 runs (96 to 104 atoms): 551 to 1,871 s each on 16 vCPUs (AMD EPYC, Intel Xeon).", "a step, with no result, 4 runs: 75 to 179 s each on 16 vCPUs (AMD EPYC, Intel Xeon).", "r²SCAN+rVV10 elastic constants in VASP, 6 runs (96 to 104 atoms): 809 to 1,803 s each on 16 vCPUs (AMD EPYC).", "HSE06 levels in VASP, 4 runs (96 to 104 atoms): 193 to 500 s each on 16 vCPUs (AMD EPYC, Intel Xeon).", "r²SCAN optical spectrum in VASP, 4 runs (96 to 104 atoms): 528 to 1,195 s each on 16 vCPUs (AMD EPYC, Intel Xeon)."]}